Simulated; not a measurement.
{"material": "amorphous Ba₀.₉La₀.₁O₁.₀₅ on GaN", "family": "amorphous insulators on GaN and silicon carbide", "design": {"channel": "GaN", "host": "Ba", "guest": "La", "share": 0.1, "nitrogen": 0}, "what": "one periodic stack of amorphous Ba₀.₉La₀.₁O₁.₀₅ and GaN(0001), with two interfaces", "formula": "Ba41Ga120La4H18N120O56", "method": "Quenched from the melt with the learned potential PET-MAD, and partly relaxed in r²SCAN with the channel's inner planes held. The barriers use this stack's line-up, HSE06 edges for the channel, and dielectric-dependent PBE0 edges for the vibrating glass. The channel is two mirrored halves, whose backs are capped with hydrogen and face each other across a gap.", "check_against_measurements": {"summary": "Barriers for holes were compared with 18 photoemission values from three groups, mostly of simple oxides on GaN. A change of insulator within one group's values was 0.63 eV off, against 1.03 eV for predicting no change, but among the metal oxides alone it was hardly better than predicting no change. Barriers for electrons failed the same check (1.6 eV off, no better than no change), and oxynitrides, the interface's own dipole and the other properties are unchecked.", "properties": {"barrier for holes": {"bar": "missed, with an error in a change of 0.63 eV, where 0.5 was allowed and predicting no change gives 1.03", "least_change_taken_as_resolved": "0.65 eV"}}, "failed": {"barrier for electrons": "an error in a change of 1.63 eV, against a bar of 0.50 and 1.60 for predicting no change"}}, "known_limit": "Against 12 measured cases on GaN and SiC, ten of this method's conduction edges were within about 0.8 eV, as often high as low. MgO's was about 3 eV too low, and that of an oxide of Al and Ti 1.5 eV too high. So a change in the barrier for electrons between insulators was no better than predicting none.", "caveats": ["By our own rule, a cell is partly crystallised if its cations' strongest Bragg peak is over half a perfect crystal's. Glassy ones have 0.15 to 0.4 of it, and some lie between.", "The hybrid's gaps of these glasses can miss those of real films by about 2 eV either way. Silica's is 9.9 eV against a measured 8.9 (Afanas'ev and Stesmans, 2000), and MgO's barriers on GaN are 2.3 eV for holes and 0.1 for electrons, against a measured 1.2 and 2.8 (Supardan and colleagues, 2019)."], "quench_ps": 13.8, "partly_crystallised": false, "strongest_bragg_peak_of_the_cations": 0.425, "barriers_ev": {"electrons": 1.138, "holes": -0.426}, "r2scan_gap_at_one_k_point_ev": 1.31, "largest_force_left_ev_angstrom": 0.168, "structure_from_learned_potential": {"lattice_angstrom": [[9.567, 5.524, 0.0], [-9.567, 5.524, 0.0], [0.0, 0.0, 54.121]], "sites_fractional": [["Ga", 0.0035, 0.5008, 0.5121], ["Ga", 0.162, 0.835, 0.5214], ["Ga", 0.9932, 0.9991, 0.522], ["Ga", 0.1761, 0.3528, 0.519], ["Ga", 0.3232, 0.6483, 0.5182], ["Ga", 0.3393, 0.1786, 0.5212], ["Ga", 0.5089, 0.5042, 0.5087], ["Ga", 0.6545, 0.8287, 0.5202], ["Ga", 0.4956, 0.9989, 0.5194], ["Ga", 0.6698, 0.3351, 0.5103], ["Ga", 0.8256, 0.6607, 0.5216], ["Ga", 0.8362, 0.1733, 0.5207], ["N", 0.1676, 0.67, 0.5066], ["N", 0.3298, 0.0053, 0.5083], ["N", 0.1663, 0.1745, 0.5096], ["N", 0.3416, 0.4997, 0.5033], ["N", 0.4868, 0.8265, 0.5072], ["N", 0.5037, 0.3345, 0.5045], ["N", 0.6725, 0.6736, 0.5055], ["N", 0.8257, 0.0004, 0.5086], ["N", 0.6663, 0.1656, 0.5065], ["N", 0.8372, 0.5024, 0.5056], ["N", 0.9932, 0.83, 0.5086], ["N", 0.0031, 0.3341, 0.5059], ["Ga", 0.1692, 0.6703, 0.4699], ["Ga", 0.3325, 0.0004, 0.4716], ["Ga", 0.1659, 0.1668, 0.4721], ["Ga", 0.3317, 0.4999, 0.4681], ["Ga", 0.4987, 0.8324, 0.471], ["Ga", 0.4977, 0.3304, 0.4681], ["Ga", 0.6712, 0.6717, 0.4694], ["Ga", 0.833, 0.9998, 0.4718], ["Ga", 0.6667, 0.1631, 0.4698], ["Ga", 0.8349, 0.5031, 0.4688], ["Ga", 0.9998, 0.8337, 0.472], ["Ga", 0.9999, 0.331, 0.4696], ["N", 0.0, 0.5, 0.4586], ["N", 0.1667, 0.8333, 0.4586], ["N", 0.0, 0.0, 0.4586], ["N", 0.1667, 0.3333, 0.4586], ["N", 0.3333, 0.6667, 0.4586], ["N", 0.3333, 0.1667, 0.4586], ["N", 0.5, 0.5, 0.4586], ["N", 0.6667, 0.8333, 0.4586], ["N", 0.5, 0.0, 0.4586], ["N", 0.6667, 0.3333, 0.4586], ["N", 0.8333, 0.6667, 0.4586], ["N", 0.8333, 0.1667, 0.4586], ["Ga", 0.0, 0.5, 0.4224], ["Ga", 0.1667, 0.8333, 0.4224], ["Ga", 0.0, 0.0, 0.4224], ["Ga", 0.1667, 0.3333, 0.4224], ["Ga", 0.3333, 0.6667, 0.4224], ["Ga", 0.3333, 0.1667, 0.4224], ["Ga", 0.5, 0.5, 0.4224], ["Ga", 0.6667, 0.8333, 0.4224], ["Ga", 0.5, 0.0, 0.4224], ["Ga", 0.6667, 0.3333, 0.4224], ["Ga", 0.8333, 0.6667, 0.4224], ["Ga", 0.8333, 0.1667, 0.4224], ["N", 0.1667, 0.6667, 0.4106], ["N", 0.3333, 1.0, 0.4106], ["N", 0.1667, 0.1667, 0.4106], ["N", 0.3333, 0.5, 0.4106], ["N", 0.5, 0.8333, 0.4106], ["N", 0.5, 0.3333, 0.4106], ["N", 0.6667, 0.6667, 0.4106], ["N", 0.8333, 1.0, 0.4106], ["N", 0.6667, 0.1667, 0.4106], ["N", 0.8333, 0.5, 0.4106], ["N", 0.0, 0.8333, 0.4106], ["N", 1.0, 0.3333, 0.4106], ["Ga", 0.1667, 0.6667, 0.3745], ["Ga", 0.3333, 1.0, 0.3745], ["Ga", 0.1667, 0.1667, 0.3745], ["Ga", 0.3333, 0.5, 0.3745], ["Ga", 0.5, 0.8333, 0.3745], ["Ga", 0.5, 0.3333, 0.3745], ["Ga", 0.6667, 0.6667, 0.3745], ["Ga", 0.8333, 1.0, 0.3745], ["Ga", 0.6667, 0.1667, 0.3745], ["Ga", 0.8333, 0.5, 0.3745], ["Ga", 0.0, 0.8333, 0.3745], ["Ga", 1.0, 0.3333, 0.3745], ["N", 0.0, 0.5, 0.3626], ["N", 0.1667, 0.8333, 0.3626], ["N", 0.0, 0.0, 0.3626], ["N", 0.1667, 0.3333, 0.3626], ["N", 0.3333, 0.6667, 0.3626], ["N", 0.3333, 0.1667, 0.3626], ["N", 0.5, 0.5, 0.3626], ["N", 0.6667, 0.8333, 0.3626], ["N", 0.5, 0.0, 0.3626], ["N", 0.6667, 0.3333, 0.3626], ["N", 0.8333, 0.6667, 0.3626], ["N", 0.8333, 0.1667, 0.3626], ["Ga", 0.0, 0.5, 0.3265], ["Ga", 0.1667, 0.8333, 0.3265], ["Ga", 0.0, 0.0, 0.3265], ["Ga", 0.1667, 0.3333, 0.3265], ["Ga", 0.3333, 0.6667, 0.3265], ["Ga", 0.3333, 0.1667, 0.3265], ["Ga", 0.5, 0.5, 0.3265], ["Ga", 0.6667, 0.8333, 0.3265], ["Ga", 0.5, 0.0, 0.3265], ["Ga", 0.6667, 0.3333, 0.3265], ["Ga", 0.8333, 0.6667, 0.3265], ["Ga", 0.8333, 0.1667, 0.3265], ["N", 0.1667, 0.6667, 0.3146], ["N", 0.3333, 1.0, 0.3146], ["N", 0.1667, 0.1667, 0.3146], ["N", 0.3333, 0.5, 0.3146], ["N", 0.5, 0.8333, 0.3146], ["N", 0.5, 0.3333, 0.3146], ["N", 0.6667, 0.6667, 0.3146], ["N", 0.8333, 1.0, 0.3146], ["N", 0.6667, 0.1667, 0.3146], ["N", 0.8333, 0.5, 0.3146], ["N", 0.0, 0.8333, 0.3146], ["N", 1.0, 0.3333, 0.3146], ["H", 0.3333, 1.0, 0.2958], ["H", 0.1667, 0.1667, 0.2958], ["H", 0.3333, 0.5, 0.2958], ["H", 0.5, 0.8333, 0.2958], ["H", 0.6667, 0.6667, 0.2958], ["H", 0.6667, 0.1667, 0.2958], ["H", 0.8333, 0.5, 0.2958], ["H", 0.0, 0.8333, 0.2958], ["H", 1.0, 0.3333, 0.2958], ["Ga", 0.9995, 0.5114, 0.9989], ["Ga", 0.1745, 0.8357, 0.0077], ["Ga", 0.984, 0.985, 0.0029], ["Ga", 0.1585, 0.3345, 0.9975], ["Ga", 0.3409, 0.6647, 0.0069], ["Ga", 0.3239, 0.163, 0.9966], ["Ga", 0.5033, 0.5023, 0.9981], ["Ga", 0.6859, 0.8301, 0.0026], ["Ga", 0.5016, 0.9964, 0.9972], ["Ga", 0.6679, 0.3348, 0.9969], ["Ga", 0.8344, 0.6804, 0.0027], ["Ga", 0.8314, 0.1627, 0.9978], ["N", 0.1747, 0.6684, 0.0131], ["N", 0.3396, 0.0042, 0.0115], ["N", 0.1556, 0.162, 0.01], ["N", 0.3316, 0.4934, 0.0116], ["N", 0.5109, 0.8326, 0.0106], ["N", 0.4951, 0.3297, 0.0093], ["N", 0.6622, 0.6592, 0.0146], ["N", 0.8319, 0.0043, 0.0144], ["N", 0.6648, 0.1653, 0.01], ["N", 0.8306, 0.5068, 0.0111], ["N", 0.0086, 0.8334, 0.0142], ["N", 0.9942, 0.3387, 0.0104], ["Ga", 0.1656, 0.6644, 0.0498], ["Ga", 0.3375, 0.0044, 0.0482], ["Ga", 0.1663, 0.167, 0.047], ["Ga", 0.3333, 0.4961, 0.0483], ["Ga", 0.5036, 0.8362, 0.0483], ["Ga", 0.5002, 0.333, 0.0463], ["Ga", 0.665, 0.6648, 0.0495], ["Ga", 0.8332, 0.002, 0.0494], ["Ga", 0.6675, 0.1675, 0.0466], ["Ga", 0.8318, 0.4994, 0.0475], ["Ga", 0.9995, 0.8332, 0.0502], ["Ga", 0.9988, 0.3331, 0.0469], ["N", 0.0, 0.5, 0.0598], ["N", 0.1667, 0.8333, 0.0598], ["N", 0.0, 0.0, 0.0598], ["N", 0.1667, 0.3333, 0.0598], ["N", 0.3333, 0.6667, 0.0598], ["N", 0.3333, 0.1667, 0.0598], ["N", 0.5, 0.5, 0.0598], ["N", 0.6667, 0.8333, 0.0598], ["N", 0.5, 0.0, 0.0598], ["N", 0.6667, 0.3333, 0.0598], ["N", 0.8333, 0.6667, 0.0598], ["N", 0.8333, 0.1667, 0.0598], ["Ga", 0.0, 0.5, 0.096], ["Ga", 0.1667, 0.8333, 0.096], ["Ga", 0.0, 0.0, 0.096], ["Ga", 0.1667, 0.3333, 0.096], ["Ga", 0.3333, 0.6667, 0.096], ["Ga", 0.3333, 0.1667, 0.096], ["Ga", 0.5, 0.5, 0.096], ["Ga", 0.6667, 0.8333, 0.096], ["Ga", 0.5, 0.0, 0.096], ["Ga", 0.6667, 0.3333, 0.096], ["Ga", 0.8333, 0.6667, 0.096], ["Ga", 0.8333, 0.1667, 0.096], ["N", 0.1667, 0.6667, 0.1078], ["N", 0.3333, 1.0, 0.1078], ["N", 0.1667, 0.1667, 0.1078], ["N", 0.3333, 0.5, 0.1078], ["N", 0.5, 0.8333, 0.1078], ["N", 0.5, 0.3333, 0.1078], ["N", 0.6667, 0.6667, 0.1078], ["N", 0.8333, 1.0, 0.1078], ["N", 0.6667, 0.1667, 0.1078], ["N", 0.8333, 0.5, 0.1078], ["N", 0.0, 0.8333, 0.1078], ["N", 1.0, 0.3333, 0.1078], ["Ga", 0.1667, 0.6667, 0.144], ["Ga", 0.3333, 1.0, 0.144], ["Ga", 0.1667, 0.1667, 0.144], ["Ga", 0.3333, 0.5, 0.144], ["Ga", 0.5, 0.8333, 0.144], ["Ga", 0.5, 0.3333, 0.144], ["Ga", 0.6667, 0.6667, 0.144], ["Ga", 0.8333, 1.0, 0.144], ["Ga", 0.6667, 0.1667, 0.144], ["Ga", 0.8333, 0.5, 0.144], ["Ga", 0.0, 0.8333, 0.144], ["Ga", 1.0, 0.3333, 0.144], ["N", 0.0, 0.5, 0.1558], ["N", 0.1667, 0.8333, 0.1558], ["N", 0.0, 0.0, 0.1558], ["N", 0.1667, 0.3333, 0.1558], ["N", 0.3333, 0.6667, 0.1558], ["N", 0.3333, 0.1667, 0.1558], ["N", 0.5, 0.5, 0.1558], ["N", 0.6667, 0.8333, 0.1558], ["N", 0.5, 0.0, 0.1558], ["N", 0.6667, 0.3333, 0.1558], ["N", 0.8333, 0.6667, 0.1558], ["N", 0.8333, 0.1667, 0.1558], ["Ga", 0.0, 0.5, 0.192], ["Ga", 0.1667, 0.8333, 0.192], ["Ga", 0.0, 0.0, 0.192], ["Ga", 0.1667, 0.3333, 0.192], ["Ga", 0.3333, 0.6667, 0.192], ["Ga", 0.3333, 0.1667, 0.192], ["Ga", 0.5, 0.5, 0.192], ["Ga", 0.6667, 0.8333, 0.192], ["Ga", 0.5, 0.0, 0.192], ["Ga", 0.6667, 0.3333, 0.192], ["Ga", 0.8333, 0.6667, 0.192], ["Ga", 0.8333, 0.1667, 0.192], ["N", 0.1667, 0.6667, 0.2038], ["N", 0.3333, 1.0, 0.2038], ["N", 0.1667, 0.1667, 0.2038], ["N", 0.3333, 0.5, 0.2038], ["N", 0.5, 0.8333, 0.2038], ["N", 0.5, 0.3333, 0.2038], ["N", 0.6667, 0.6667, 0.2038], ["N", 0.8333, 1.0, 0.2038], ["N", 0.6667, 0.1667, 0.2038], ["N", 0.8333, 0.5, 0.2038], ["N", 0.0, 0.8333, 0.2038], ["N", 1.0, 0.3333, 0.2038], ["H", 0.3333, 1.0, 0.2226], ["H", 0.1667, 0.1667, 0.2226], ["H", 0.3333, 0.5, 0.2226], ["H", 0.5, 0.8333, 0.2226], ["H", 0.6667, 0.6667, 0.2226], ["H", 0.6667, 0.1667, 0.2226], ["H", 0.8333, 0.5, 0.2226], ["H", 0.0, 0.8333, 0.2226], ["H", 1.0, 0.3333, 0.2226], ["Ba", 0.0296, 0.0556, 0.6417], ["O", 0.3359, 0.9514, 0.6025], ["O", 0.1616, 0.8145, 0.5546], ["O", 0.8552, 0.2277, 0.5529], ["Ba", 0.4872, 0.1538, 0.9373], ["O", 0.0304, 0.5923, 0.9112], ["Ba", 0.9031, 0.6729, 0.6638], ["Ba", 0.9403, 0.9692, 0.8222], ["O", 0.021, 0.5812, 0.9679], ["O", 0.601, 0.7791, 0.5519], ["O", 0.1631, 0.2723, 0.732], ["O", 0.8898, 0.9107, 0.9104], ["Ba", 0.6263, 0.3023, 0.8746], ["O", 0.3729, 0.6998, 0.7267], ["Ba", 0.0051, 0.7851, 0.8866], ["O", 0.1335, 0.8645, 0.6617], ["Ba", 0.1818, 0.4038, 0.6886], ["O", 0.8391, 0.8645, 0.6159], ["O", 0.5251, 0.043, 0.849], ["O", 0.444, 0.0499, 0.7257], ["Ba", 0.049, 0.0908, 0.944], ["O", 0.157, 0.3561, 0.9644], ["O", 0.8197, 0.8039, 0.6883], ["Ba", 0.2455, 0.3591, 0.8178], ["La", 0.4191, 0.8863, 0.8829], ["O", 0.6855, 0.8379, 0.852], ["Ba", 0.2245, 0.7012, 0.6382], ["O", 0.1677, 0.244, 0.6089], ["O", 0.5197, 0.0128, 0.5527], ["Ba", 0.8956, 0.6875, 0.5904], ["O", 0.071, 0.5545, 0.6726], ["Ba", 0.8562, 0.2696, 0.8212], ["O", 0.5631, 0.5304, 0.727], ["Ba", 0.3631, 0.5098, 0.753], ["O", 0.2863, 0.1293, 0.9639], ["O", 0.5686, 0.8903, 0.6594], ["Ba", 0.9786, 0.1796, 0.7638], ["O", 0.4246, 0.6778, 0.7941], ["Ba", 0.3338, 0.0696, 0.8259], ["O", 0.068, 0.4046, 0.7946], ["Ba", 0.2678, 0.0492, 0.7591], ["O", 0.0273, 0.2035, 0.8459], ["Ba", 0.5292, 0.9167, 0.7558], ["Ba", 0.6496, 0.2504, 0.5733], ["Ba", 0.2055, 0.1678, 0.8788], ["O", 0.9551, 0.1884, 0.6722], ["O", 0.6909, 0.3461, 0.9633], ["Ba", 0.641, 0.8956, 0.94], ["O", 0.8403, 0.8319, 0.9794], ["O", 0.4697, 0.9513, 0.9646], ["Ba", 0.5435, 0.6945, 0.6947], ["O", 0.6191, 0.0546, 0.9061], ["O", 0.6228, 0.5509, 0.6113], ["Ba", 0.235, 0.8125, 0.7052], ["O", 0.2813, 0.2282, 0.6764], ["O", 0.155, 0.1345, 0.7939], ["O", 0.8368, 0.117, 0.9655], ["O", 0.4431, 0.716, 0.6021], ["Ba", 0.3975, 0.351, 0.6367], ["Ba", 0.5004, 0.284, 0.7027], ["Ba", 0.5215, 0.6044, 0.8733], ["O", 0.7745, 0.9778, 0.7345], ["Ba", 0.0631, 0.3763, 0.5852], ["O", 0.4179, 0.5576, 0.657], ["O", 0.4189, 0.7099, 0.9115], ["Ba", 0.9401, 0.3601, 0.9419], ["O", 0.5762, 0.4547, 0.9084], ["Ba", 0.8092, 0.7618, 0.7344], ["O", 0.3514, 0.9284, 0.791], ["Ba", 0.7235, 0.0642, 0.6935], ["Ba", 0.8288, 0.0559, 0.8817], ["O", 0.0196, 0.5514, 0.6098], ["O", 0.3902, 0.2443, 0.5526], ["Ba", 0.5039, 0.5392, 0.5715], ["O", 0.7551, 0.5761, 0.5512], ["Ba", 0.2019, 0.0653, 0.5801], ["O", 0.9809, 0.991, 0.5553], ["O", 0.0815, 0.8732, 0.7328], ["Ba", 0.0953, 0.4779, 0.8776], ["Ba", 0.7515, 0.5786, 0.9417], ["O", 0.3267, 0.6989, 0.8517], ["O", 0.2704, 0.9451, 0.9039], ["Ba", 0.203, 0.6679, 0.8053], ["Ba", 0.0725, 0.0529, 0.702], ["La", 0.6026, 0.7384, 0.6314], ["O", 0.1003, 0.2807, 0.908], ["Ba", 0.774, 0.987, 0.5791], ["O", 0.5404, 0.5641, 0.9663], ["O", 0.8608, 0.4037, 0.8588], ["O", 0.4075, 0.3385, 0.853], ["Ba", 0.5141, 0.0585, 0.6383], ["Ba", 0.3545, 0.4644, 0.933], ["La", 0.3583, 0.8205, 0.5748], ["O", 0.7433, 0.0209, 0.8006], ["O", 0.1106, 0.945, 0.8501], ["O", 0.6492, 0.2688, 0.6685], ["Ba", 0.22, 0.7561, 0.9399], ["Ba", 0.8761, 0.3416, 0.6457], ["O", 0.2268, 0.5037, 0.5443], ["La", 0.5494, 0.869, 0.8224], ["O", 0.7248, 0.1685, 0.6083]]}, "structure_after_r2scan": {"lattice_angstrom": [[9.567, 5.524, 0.0], [-9.567, 5.524, 0.0], [0.0, 0.0, 54.121]], "sites_fractional": [["Ga", 0.0071, 0.4999, 0.513], ["Ga", 0.1642, 0.8344, 0.5209], ["Ga", 0.9911, 0.9981, 0.5216], ["Ga", 0.1732, 0.3499, 0.5185], ["Ga", 0.323, 0.6488, 0.5179], ["Ga", 0.3371, 0.1763, 0.5209], ["Ga", 0.5085, 0.503, 0.5096], ["Ga", 0.6536, 0.8267, 0.521], ["Ga", 0.5019, 0.0056, 0.5194], ["Ga", 0.6764, 0.3586, 0.5185], ["Ga", 0.8242, 0.6526, 0.5191], ["Ga", 0.8325, 0.1771, 0.5212], ["N", 0.1692, 0.6703, 0.5062], ["N", 0.3314, 0.0048, 0.5081], ["N", 0.1644, 0.1722, 0.509], ["N", 0.3415, 0.4996, 0.5035], ["N", 0.4889, 0.8282, 0.5074], ["N", 0.5033, 0.334, 0.5051], ["N", 0.6725, 0.6729, 0.5055], ["N", 0.8229, 0.0012, 0.5089], ["N", 0.6674, 0.18, 0.5079], ["N", 0.8456, 0.5046, 0.5041], ["N", 0.9931, 0.8287, 0.5086], ["N", 0.0022, 0.3323, 0.5055], ["Ga", 0.1681, 0.6693, 0.4701], ["Ga", 0.3331, 0.0006, 0.4718], ["Ga", 0.166, 0.1669, 0.4721], ["Ga", 0.3324, 0.4998, 0.4683], ["Ga", 0.4989, 0.833, 0.4713], ["Ga", 0.4998, 0.33, 0.4693], ["Ga", 0.6706, 0.6713, 0.4695], ["Ga", 0.8319, 0.0005, 0.4723], ["Ga", 0.6672, 0.1686, 0.4716], ["Ga", 0.8339, 0.5004, 0.469], ["Ga", 0.9994, 0.833, 0.472], ["Ga", 0.9993, 0.3311, 0.4698], ["N", 0.0, 0.5, 0.4586], ["N", 0.1667, 0.8333, 0.4586], ["N", 0.0, 0.0, 0.4586], ["N", 0.1667, 0.3333, 0.4586], ["N", 0.3333, 0.6667, 0.4586], ["N", 0.3333, 0.1667, 0.4586], ["N", 0.5, 0.5, 0.4586], ["N", 0.6667, 0.8333, 0.4586], ["N", 0.5, 0.0, 0.4586], ["N", 0.6667, 0.3333, 0.4586], ["N", 0.8333, 0.6667, 0.4586], ["N", 0.8333, 0.1667, 0.4586], ["Ga", 0.0, 0.5, 0.4224], ["Ga", 0.1667, 0.8333, 0.4224], ["Ga", 0.0, 0.0, 0.4224], ["Ga", 0.1667, 0.3333, 0.4224], ["Ga", 0.3333, 0.6667, 0.4224], ["Ga", 0.3333, 0.1667, 0.4224], ["Ga", 0.5, 0.5, 0.4224], ["Ga", 0.6667, 0.8333, 0.4224], ["Ga", 0.5, 0.0, 0.4224], ["Ga", 0.6667, 0.3333, 0.4224], ["Ga", 0.8333, 0.6667, 0.4224], ["Ga", 0.8333, 0.1667, 0.4224], ["N", 0.1667, 0.6667, 0.4106], ["N", 0.3333, 1.0, 0.4106], ["N", 0.1667, 0.1667, 0.4106], ["N", 0.3333, 0.5, 0.4106], ["N", 0.5, 0.8333, 0.4106], ["N", 0.5, 0.3333, 0.4106], ["N", 0.6667, 0.6667, 0.4106], ["N", 0.8333, 1.0, 0.4106], ["N", 0.6667, 0.1667, 0.4106], ["N", 0.8333, 0.5, 0.4106], ["N", 0.0, 0.8333, 0.4106], ["N", 1.0, 0.3333, 0.4106], ["Ga", 0.1667, 0.6667, 0.3745], ["Ga", 0.3333, 1.0, 0.3745], ["Ga", 0.1667, 0.1667, 0.3745], ["Ga", 0.3333, 0.5, 0.3745], ["Ga", 0.5, 0.8333, 0.3745], ["Ga", 0.5, 0.3333, 0.3745], ["Ga", 0.6667, 0.6667, 0.3745], ["Ga", 0.8333, 1.0, 0.3745], ["Ga", 0.6667, 0.1667, 0.3745], ["Ga", 0.8333, 0.5, 0.3745], ["Ga", 0.0, 0.8333, 0.3745], ["Ga", 1.0, 0.3333, 0.3745], ["N", 0.0, 0.5, 0.3626], ["N", 0.1667, 0.8333, 0.3626], ["N", 0.0, 0.0, 0.3626], ["N", 0.1667, 0.3333, 0.3626], ["N", 0.3333, 0.6667, 0.3626], ["N", 0.3333, 0.1667, 0.3626], ["N", 0.5, 0.5, 0.3626], ["N", 0.6667, 0.8333, 0.3626], ["N", 0.5, 0.0, 0.3626], ["N", 0.6667, 0.3333, 0.3626], ["N", 0.8333, 0.6667, 0.3626], ["N", 0.8333, 0.1667, 0.3626], ["Ga", 0.0, 0.5, 0.3265], ["Ga", 0.1667, 0.8333, 0.3265], ["Ga", 0.0, 0.0, 0.3265], ["Ga", 0.1667, 0.3333, 0.3265], ["Ga", 0.3333, 0.6667, 0.3265], ["Ga", 0.3333, 0.1667, 0.3265], ["Ga", 0.5, 0.5, 0.3265], ["Ga", 0.6667, 0.8333, 0.3265], ["Ga", 0.5, 0.0, 0.3265], ["Ga", 0.6667, 0.3333, 0.3265], ["Ga", 0.8333, 0.6667, 0.3265], ["Ga", 0.8333, 0.1667, 0.3265], ["N", 0.1667, 0.6667, 0.3146], ["N", 0.3333, 1.0, 0.3146], ["N", 0.1667, 0.1667, 0.3146], ["N", 0.3333, 0.5, 0.3146], ["N", 0.5, 0.8333, 0.3146], ["N", 0.5, 0.3333, 0.3146], ["N", 0.6667, 0.6667, 0.3146], ["N", 0.8333, 1.0, 0.3146], ["N", 0.6667, 0.1667, 0.3146], ["N", 0.8333, 0.5, 0.3146], ["N", 0.0, 0.8333, 0.3146], ["N", 1.0, 0.3333, 0.3146], ["H", 0.3333, 1.0, 0.2958], ["H", 0.1667, 0.1667, 0.2958], ["H", 0.3333, 0.5, 0.2958], ["H", 0.5, 0.8333, 0.2958], ["H", 0.6667, 0.6667, 0.2958], ["H", 0.6667, 0.1667, 0.2958], ["H", 0.8333, 0.5, 0.2958], ["H", 0.0, 0.8333, 0.2958], ["H", 1.0, 0.3333, 0.2958], ["Ga", 0.9968, 0.509, 0.9987], ["Ga", 0.1738, 0.835, 0.0063], ["Ga", 0.984, 0.9846, 0.0024], ["Ga", 0.1569, 0.3342, 0.9973], ["Ga", 0.3408, 0.6655, 0.0058], ["Ga", 0.3222, 0.1633, 0.9966], ["Ga", 0.5025, 0.5031, 0.9979], ["Ga", 0.6859, 0.8297, 0.0018], ["Ga", 0.4989, 0.9937, 0.997], ["Ga", 0.6652, 0.3321, 0.997], ["Ga", 0.8346, 0.6798, 0.0018], ["Ga", 0.8287, 0.1604, 0.9977], ["N", 0.1737, 0.6677, 0.0127], ["N", 0.3379, 0.0039, 0.0115], ["N", 0.1544, 0.1621, 0.0102], ["N", 0.3306, 0.4939, 0.0115], ["N", 0.5112, 0.8321, 0.011], ["N", 0.494, 0.33, 0.0095], ["N", 0.6631, 0.6594, 0.0143], ["N", 0.8319, 0.0032, 0.0143], ["N", 0.6624, 0.163, 0.0102], ["N", 0.8286, 0.5054, 0.0111], ["N", 0.0081, 0.8327, 0.014], ["N", 0.992, 0.3372, 0.0105], ["Ga", 0.1658, 0.6648, 0.0492], ["Ga", 0.3368, 0.0039, 0.0478], ["Ga", 0.1657, 0.1669, 0.0468], ["Ga", 0.3332, 0.4965, 0.0479], ["Ga", 0.5037, 0.8359, 0.048], ["Ga", 0.4998, 0.333, 0.0461], ["Ga", 0.6653, 0.665, 0.0491], ["Ga", 0.8331, 0.0018, 0.0491], ["Ga", 0.6668, 0.1669, 0.0464], ["Ga", 0.8314, 0.4996, 0.0472], ["Ga", 0.9997, 0.8332, 0.0497], ["Ga", 0.9983, 0.333, 0.0466], ["N", 0.0, 0.5, 0.0598], ["N", 0.1667, 0.8333, 0.0598], ["N", 0.0, 0.0, 0.0598], ["N", 0.1667, 0.3333, 0.0598], ["N", 0.3333, 0.6667, 0.0598], ["N", 0.3333, 0.1667, 0.0598], ["N", 0.5, 0.5, 0.0598], ["N", 0.6667, 0.8333, 0.0598], ["N", 0.5, 0.0, 0.0598], ["N", 0.6667, 0.3333, 0.0598], ["N", 0.8333, 0.6667, 0.0598], ["N", 0.8333, 0.1667, 0.0598], ["Ga", 0.0, 0.5, 0.096], ["Ga", 0.1667, 0.8333, 0.096], ["Ga", 0.0, 0.0, 0.096], ["Ga", 0.1667, 0.3333, 0.096], ["Ga", 0.3333, 0.6667, 0.096], ["Ga", 0.3333, 0.1667, 0.096], ["Ga", 0.5, 0.5, 0.096], ["Ga", 0.6667, 0.8333, 0.096], ["Ga", 0.5, 0.0, 0.096], ["Ga", 0.6667, 0.3333, 0.096], ["Ga", 0.8333, 0.6667, 0.096], ["Ga", 0.8333, 0.1667, 0.096], ["N", 0.1667, 0.6667, 0.1078], ["N", 0.3333, 1.0, 0.1078], ["N", 0.1667, 0.1667, 0.1078], ["N", 0.3333, 0.5, 0.1078], ["N", 0.5, 0.8333, 0.1078], ["N", 0.5, 0.3333, 0.1078], ["N", 0.6667, 0.6667, 0.1078], ["N", 0.8333, 1.0, 0.1078], ["N", 0.6667, 0.1667, 0.1078], ["N", 0.8333, 0.5, 0.1078], ["N", 0.0, 0.8333, 0.1078], ["N", 1.0, 0.3333, 0.1078], ["Ga", 0.1667, 0.6667, 0.144], ["Ga", 0.3333, 1.0, 0.144], ["Ga", 0.1667, 0.1667, 0.144], ["Ga", 0.3333, 0.5, 0.144], ["Ga", 0.5, 0.8333, 0.144], ["Ga", 0.5, 0.3333, 0.144], ["Ga", 0.6667, 0.6667, 0.144], ["Ga", 0.8333, 1.0, 0.144], ["Ga", 0.6667, 0.1667, 0.144], ["Ga", 0.8333, 0.5, 0.144], ["Ga", 0.0, 0.8333, 0.144], ["Ga", 1.0, 0.3333, 0.144], ["N", 0.0, 0.5, 0.1558], ["N", 0.1667, 0.8333, 0.1558], ["N", 0.0, 0.0, 0.1558], ["N", 0.1667, 0.3333, 0.1558], ["N", 0.3333, 0.6667, 0.1558], ["N", 0.3333, 0.1667, 0.1558], ["N", 0.5, 0.5, 0.1558], ["N", 0.6667, 0.8333, 0.1558], ["N", 0.5, 0.0, 0.1558], ["N", 0.6667, 0.3333, 0.1558], ["N", 0.8333, 0.6667, 0.1558], ["N", 0.8333, 0.1667, 0.1558], ["Ga", 0.0, 0.5, 0.192], ["Ga", 0.1667, 0.8333, 0.192], ["Ga", 0.0, 0.0, 0.192], ["Ga", 0.1667, 0.3333, 0.192], ["Ga", 0.3333, 0.6667, 0.192], ["Ga", 0.3333, 0.1667, 0.192], ["Ga", 0.5, 0.5, 0.192], ["Ga", 0.6667, 0.8333, 0.192], ["Ga", 0.5, 0.0, 0.192], ["Ga", 0.6667, 0.3333, 0.192], ["Ga", 0.8333, 0.6667, 0.192], ["Ga", 0.8333, 0.1667, 0.192], ["N", 0.1667, 0.6667, 0.2038], ["N", 0.3333, 1.0, 0.2038], ["N", 0.1667, 0.1667, 0.2038], ["N", 0.3333, 0.5, 0.2038], ["N", 0.5, 0.8333, 0.2038], ["N", 0.5, 0.3333, 0.2038], ["N", 0.6667, 0.6667, 0.2038], ["N", 0.8333, 1.0, 0.2038], ["N", 0.6667, 0.1667, 0.2038], ["N", 0.8333, 0.5, 0.2038], ["N", 0.0, 0.8333, 0.2038], ["N", 1.0, 0.3333, 0.2038], ["H", 0.3333, 1.0, 0.2226], ["H", 0.1667, 0.1667, 0.2226], ["H", 0.3333, 0.5, 0.2226], ["H", 0.5, 0.8333, 0.2226], ["H", 0.6667, 0.6667, 0.2226], ["H", 0.6667, 0.1667, 0.2226], ["H", 0.8333, 0.5, 0.2226], ["H", 0.0, 0.8333, 0.2226], ["H", 1.0, 0.3333, 0.2226], ["Ba", 0.9749, 0.0041, 0.6407], ["O", 0.3695, 0.972, 0.6013], ["O", 0.1674, 0.8128, 0.5539], ["O", 0.8554, 0.2363, 0.5531], ["Ba", 0.4736, 0.1425, 0.9364], ["O", 0.0121, 0.5827, 0.9106], ["Ba", 0.9147, 0.6686, 0.6774], ["Ba", 0.9279, 0.9519, 0.8214], ["O", 0.0118, 0.5782, 0.9679], ["O", 0.5991, 0.765, 0.5524], ["O", 0.1952, 0.2703, 0.7312], ["O", 0.8697, 0.9094, 0.9117], ["Ba", 0.601, 0.2753, 0.8738], ["O", 0.3951, 0.6855, 0.7259], ["Ba", 0.9963, 0.7885, 0.889], ["O", 0.0914, 0.8569, 0.6542], ["Ba", 0.2005, 0.4088, 0.6892], ["O", 0.7878, 0.8248, 0.6127], ["O", 0.5074, 0.0208, 0.8491], ["O", 0.4416, 0.0338, 0.7282], ["Ba", 0.0362, 0.0878, 0.9433], ["O", 0.1517, 0.3575, 0.9645], ["O", 0.83, 0.8388, 0.6884], ["Ba", 0.2416, 0.3398, 0.8154], ["La", 0.4039, 0.8696, 0.8827], ["O", 0.6732, 0.8261, 0.8518], ["Ba", 0.1956, 0.7151, 0.635], ["O", 0.1292, 0.2113, 0.6075], ["O", 0.5317, 0.0093, 0.5525], ["Ba", 0.835, 0.6416, 0.5928], ["O", 0.0982, 0.5751, 0.6744], ["Ba", 0.8479, 0.2516, 0.8195], ["O", 0.6067, 0.5397, 0.7252], ["Ba", 0.3979, 0.5012, 0.752], ["O", 0.2797, 0.1307, 0.9641], ["O", 0.5474, 0.862, 0.6581], ["Ba", 0.9967, 0.1805, 0.7613], ["O", 0.4259, 0.6556, 0.7939], ["Ba", 0.3174, 0.0464, 0.8248], ["O", 0.0617, 0.3866, 0.7936], ["Ba", 0.2532, 0.0086, 0.7579], ["O", 0.0232, 0.1889, 0.8446], ["Ba", 0.5431, 0.9096, 0.7567], ["Ba", 0.6303, 0.2299, 0.578], ["Ba", 0.1898, 0.1622, 0.877], ["O", 0.9893, 0.1911, 0.6731], ["O", 0.6833, 0.3369, 0.9636], ["Ba", 0.6327, 0.88, 0.9386], ["O", 0.8402, 0.8322, 0.979], ["O", 0.4537, 0.9344, 0.9653], ["Ba", 0.5573, 0.6804, 0.6922], ["O", 0.5998, 0.0356, 0.906], ["O", 0.5775, 0.5033, 0.6069], ["Ba", 0.2694, 0.7964, 0.7045], ["O", 0.3365, 0.2184, 0.6763], ["O", 0.146, 0.1056, 0.7928], ["O", 0.829, 0.1133, 0.9655], ["O", 0.3758, 0.6585, 0.5994], ["Ba", 0.3637, 0.3146, 0.6348], ["Ba", 0.5364, 0.2769, 0.7051], ["Ba", 0.4973, 0.5942, 0.8702], ["O", 0.7863, 0.9845, 0.7372], ["Ba", 0.0576, 0.3801, 0.5862], ["O", 0.4146, 0.5322, 0.6561], ["O", 0.4082, 0.6926, 0.9114], ["Ba", 0.9303, 0.3541, 0.941], ["O", 0.5492, 0.406, 0.9118], ["Ba", 0.8258, 0.7769, 0.7353], ["O", 0.3493, 0.9055, 0.7915], ["Ba", 0.754, 0.047, 0.6933], ["Ba", 0.8117, 0.0547, 0.8798], ["O", 0.9847, 0.5391, 0.6108], ["O", 0.3716, 0.2315, 0.553], ["Ba", 0.4577, 0.506, 0.5693], ["O", 0.717, 0.5064, 0.544], ["Ba", 0.1874, 0.047, 0.581], ["O", 0.9756, 0.9834, 0.5545], ["O", 0.0798, 0.8383, 0.7257], ["Ba", 0.0782, 0.4617, 0.8771], ["Ba", 0.7392, 0.5599, 0.9405], ["O", 0.324, 0.6751, 0.8518], ["O", 0.2588, 0.93, 0.9051], ["Ba", 0.2038, 0.6443, 0.8038], ["Ba", 0.1191, 0.0587, 0.6984], ["La", 0.5509, 0.7025, 0.628], ["O", 0.0871, 0.2753, 0.908], ["Ba", 0.7781, 0.9892, 0.5788], ["O", 0.5356, 0.5662, 0.9662], ["O", 0.8361, 0.3447, 0.8612], ["O", 0.3961, 0.3233, 0.8516], ["Ba", 0.5281, 0.0614, 0.642], ["Ba", 0.3482, 0.4468, 0.9323], ["La", 0.3601, 0.82, 0.5739], ["O", 0.7357, 0.0063, 0.8007], ["O", 0.0979, 0.9295, 0.8508], ["O", 0.6906, 0.2439, 0.6739], ["Ba", 0.2158, 0.7366, 0.9387], ["Ba", 0.9011, 0.3411, 0.6475], ["O", 0.2154, 0.4991, 0.5434], ["La", 0.5396, 0.8556, 0.8215], ["O", 0.7343, 0.1627, 0.6112]]}, "definitions": "The barrier for holes is the channel's valence edge less the insulator's, and that for electrons is the insulator's conduction edge less the channel's. By our own rule, the glass's valence edge passes over one filled level for every 20 anions, which in oxides usually puts it 0.2 to 0.7 eV under the highest, and with nitrogen can put it further. Its conduction edge passes over up to as many empty levels that are spread over fewer than ten atoms.", "run_times": ["r²SCAN and HSE06 on the channel's crystal (4 atoms): 11 s on 16 vCPUs (Intel Xeon).", "melt, quench and vibrations of the glass with PET-MAD, 6 runs (88 atoms): 1,085 to 1,331 s each on 4 vCPUs (AMD EPYC).", "r²SCAN relaxation of the glass in the DFT code, 6 runs (88 atoms): 281 to 1,366 s each on 16 vCPUs (AMD EPYC, Intel Xeon).", "levels of the glass in the DFT code, once with HSE06 and twice with dielectric-dependent PBE0, 6 runs (88 atoms): 276 to 841 s each on 16 vCPUs (AMD EPYC, Intel Xeon).", "melt and quench of the insulator on the channel with PET-MAD, 10 runs (269 atoms): 839 to 2,371 s each on 16 vCPUs (AMD EPYC).", "r²SCAN relaxation of the stack in the DFT code, 10 runs (359 atoms): 612 to 1,349 s each on 16 vCPUs (AMD EPYC, Intel Xeon)."]}